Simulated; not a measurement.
{"formula": "La2RuCu3Ga4", "space_group": "P-4m2", "property": "electric field gradients and quadrupole couplings", "method": {"name": "r²SCAN", "program": "dft", "known_error": "In our tests on 74 crystals, 83 quadrupole couplings of various elements lay typically 10% from the measured ones, and within 25% four times in five, though small ones can be far off."}, "notes": ["The gradients are for atoms at rest. Vzz is the tensor's principal value of largest size. A coupling is the size of eQVzz/h, for the isotope's tabulated quadrupole moment Q (Stone, IAEA, INDC(NDS)-0833, 2021). A site's number counts its element's sites in the structure's order."], "caution": "Some of these results are doubtful; see the notes after them.", "values": {"sites": {"La": {"Vzz_1e21_V_per_m2": 1.11, "asymmetry": 0.34, "isotope": "139La", "quadrupole_coupling_size_MHz": 5.53, "highest_NQR_line_MHz": 1.17}, "Ru": {"Vzz_1e21_V_per_m2": null}, "Cu1": {"Vzz_1e21_V_per_m2": 1.44, "asymmetry": 0.0, "Vzz_axis": "along c", "isotope": "63Cu", "quadrupole_coupling_size_MHz": 7.64, "highest_NQR_line_MHz": 3.82}, "Cu2": {"Vzz_1e21_V_per_m2": 0.56, "asymmetry": 0.19, "Vzz_axis": "at right angles to c", "isotope": "63Cu", "quadrupole_coupling_size_MHz": 2.97, "highest_NQR_line_MHz": 1.49}, "Ga1": {"Vzz_1e21_V_per_m2": -5.55, "asymmetry": 0.0, "isotope": "69Ga", "quadrupole_coupling_size_MHz": 22.9, "highest_NQR_line_MHz": 11.5}, "Ga2": {"Vzz_1e21_V_per_m2": -5.37, "asymmetry": 0.0, "isotope": "69Ga", "quadrupole_coupling_size_MHz": 22.2, "highest_NQR_line_MHz": 11.1}, "Ga3": {"Vzz_1e21_V_per_m2": 3.26, "asymmetry": 0.32, "isotope": "69Ga", "quadrupole_coupling_size_MHz": 13.5, "highest_NQR_line_MHz": 6.86}}}, "structure": {"cell": {"a": 4.22, "c": 10.294}, "sites": [["La", "2g", 0, 0.5, 0.2503], ["Ru", "1a", 0, 0, 0], ["Cu", "1b", 0.5, 0.5, 0], ["Cu", "2g", 0, 0.5, 0.6296], ["Ga", "1c", 0.5, 0.5, 0.5], ["Ga", "1d", 0, 0, 0.5], ["Ga", "2g", 0, 0.5, 0.8732]], "relaxed_in": "r²SCAN", "starting_structure": "a calculated one from the Alexandria database"}, "ground_state": {"method": "r²SCAN", "program": "dft", "energy_above_hull_meV_per_atom": 27, "magnetic_order": "none"}, "notes_on_the_results": {"notes": ["In 10²¹ V/m², Vzz comes out as +0.09 (asymmetry 0.00) at Ru. That isn't given as a value, since it changes much with the k-points.", "At Cu2, a coarser mesh of k-points changes the gradient by 8%.", "By Löwdin's projections, Cu1's d orbitals hold 9.67 electrons, and dxy + dx²−y² − (dxz + dyz)/2 − dz² is −0.03, with z along the axis of Vzz; Cu2's d orbitals hold 9.67 electrons, and dxy + dx²−y² − (dxz + dyz)/2 − dz² is +0.01, with z along the axis of Vzz. These counts move charge from anions to cations, so they compare only between sites with like neighbours, and to about 0.03 electron. A positive imbalance makes Vzz more positive, but uneven p orbitals, which aren't counted, often outweigh it.", "At La, Ga1, Ga2 and Ga3, a coarser mesh of k-points may change the gradient by up to a quarter, or by 0.04 × 10²¹ V/m² where it is small."]}, "run_times": {"this_property": ["r²SCAN single point with electric field gradients (10 atoms, 2,250 k-points): 38 s on 16 vCPUs (AMD EPYC).", "r²SCAN single point with electric field gradients (10 atoms, 968 k-points): 59 s on 4 vCPUs (AMD EPYC).", "r²SCAN single point (10 atoms, 486 k-points): 69 s on 4 vCPUs (AMD EPYC).", "Together these used 19 vCPU-minutes."]}}